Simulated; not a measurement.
{"formula": "Cu3SbS4", "space_group": "I-42m", "property": "lattice thermal conductivity", "of": {"temperature_K": 600}, "method": {"name": "the phonons' Boltzmann equation with three-phonon, four-phonon and isotope scattering but none by electrons, and wave-like tunnelling between branches, on forces from r²SCAN", "program": "The DFT code, phono3py 4.13 and FourPhonon 1.3, with our own scripts for the force constants", "known_error": "In our tests near 300 K, some in PBEsol, crystals that were too anharmonic for this method or had imaginary modes came out at 0.3 to 4 times the measured value."}, "notes": ["In r²SCAN the crystal has no gap, or one of under 0.1 eV. Heat that electrons carry, which is most of a good metal's, is left out, and so is their scattering of phonons. In our test, InAs, InSb and black phosphorus, whose calculated gaps are under 0.1 eV, came within 13% of their measured conductivities. Cu, TiC and θ-TaN came within 15% of the lattice's part in published calculations that have that scattering, but W was 4 times as high. Al was about 2 to 3.5 times as high as published even without it.", "The supercells' electrons are smeared by 0.2 eV, which weakens any anomaly that comes from the Fermi surface.", "Wavevectors q are in the reciprocal axes of the conventional cell.", "The values leave out spin–orbit coupling.", "The remaining notes are on the crystal's structure and ground state.", "r²SCAN puts Cu's and Ag's filled d levels too high, so such a compound's gap is typically 0.6 to 1.1 eV too narrow, and can close."], "caution": "Some of these results are doubtful; see the notes after them.", "structure": {"cell": {"a": 5.371, "c": 10.741}, "sites": [["Cu", "2a", 0, 0, 0], ["Cu", "4d", 0, 0.5, 0.25], ["Sb", "2b", 0, 0, 0.5], ["S", "8i", 0.238, 0.238, 0.1317]], "relaxed_in": "r²SCAN", "starting_structure": "a measured one from the Crystallography Open Database"}, "values": {"conductivity_W_per_m_K": null}, "measured": ["The measured thermal conductivity of the lattice is 3.4 W/(m K), at 300 K, by the laser-flash method, on a hot-pressed polycrystal (Tanishita et al., Physical Chemistry Chemical Physics, 2020).", "Defects scatter too, so a real sample's value tends to lie below a perfect crystal's."], "ground_state": {"method": "r²SCAN", "program": "dft", "energy_above_hull_meV_per_atom": 15, "magnetic_order": "none"}, "notes_on_the_results": {"notes": ["The conductivity isn't settled at 600 K, since in displacements as large as thermal motion's the cubic forces are 35.6% of the harmonic ones, and we trust this perturbation theory only up to 30%. The fitted force constants give no imaginary phonon.", "The solution itself came to 2.92 W/(m K), as a mean over directions. That and the figures below may be far off, and count as no values. In our tests, crystals that were too anharmonic mostly came out at 0.4 to 0.9 times their measured conductivities, but CuI at 4 times. The force constants were fitted to the forces in 140 randomly displaced supercells, without the long-range forces of Born charges, which need a gap.", "By direction, the solution came to 3.05 W/(m K) in the plane of a and b, and 2.66 along c.", "The heat capacity is 2.09 MJ/(m³ K). In displacements as large as classical thermal motion's, the cubic forces are 36% of the harmonic ones. The strongest bonds set that figure, which says little of a loosely held atom. Over all the modes, most of which carry little heat, the phonons' widths are on average 5.9% of their frequencies, and would be 3.4% without four-phonon scattering. Four-phonon collisions make 31% of the scattering of those that carry the heat.", "Half of the heat is carried by phonons below 40 cm⁻¹, and nine tenths below 84, in a spectrum that reaches 326 and whose widest gap runs from 152 to 229. Half is carried by free paths of over 43 nm, in modes that hold 0.57% of the heat capacity. Half is carried by phonons that are faster than 2.4 km/s, and half by those that live longer than 17 ps. These medians follow whichever modes still carry the heat, so more scattering can raise them.", "By frequency, in steps of 20 cm⁻¹ from zero, the shares of the heat are 12, 39, 27, 10, 6 and 3%, with 3% above 120. By branch, counted from the lowest at each wavevector, the first 6 carry 35, 25, 26, 1, 1 and 3%, and the other 18 together 10%.", "These are the 8 modes with the largest shares of the heat on this mesh of 1,210 wavevectors, each with its number of equivalent wavevectors, its frequency, speed and lifetime, and their joint share: branch 3 at q = (1/11, 0, 0), ×4, 26 cm⁻¹, 4.6 km/s, 68 ps, 8.2%; branch 3 at q = (1/11, 0, 1/5), ×8, 42 cm⁻¹, 4.7 km/s, 17 ps, 4.2%; branch 1 at q = (1/11, 0, 1/5), ×8, 16 cm⁻¹, 1.9 km/s, 94 ps, 3.7%; branch 3 at q = (0, 0, 1/5), ×2, 29 cm⁻¹, 4.5 km/s, 49 ps, 3.4%; branch 3 at q = (1/11, 1/11, 0), ×4, 40 cm⁻¹, 4.8 km/s, 24 ps, 2.8%; branch 1 at q = (1/11, 0, 0), ×4, 16 cm⁻¹, 2.8 km/s, 60 ps, 2.7%; branch 2 at q = (1/11, 0, 1/5), ×8, 24 cm⁻¹, 2.7 km/s, 33 ps, 2.6%; branch 2 at q = (1/11, 0, 0), ×4, 16 cm⁻¹, 2.8 km/s, 50 ps, 2.2%. The modes nearest Γ also stand for the longer waves that the mesh misses, so their shares, and those of the lowest frequencies, depend on the mesh. The four-phonon rates are sampled at random, so the lifetime and share of a mode that is scattered mostly that way can be far off.", "It would be 46% higher without four-phonon scattering, the same with one isotope of each element, and the same by relaxation times. Tunnelling between modes gives 9% of it, or 0.26 W/(m K), which is left out of the shares of the heat above. Tunnelling isn't calculated again for any figure in grains, with one isotope or without four-phonon scattering. Our own correction for the longest sound waves, which phono3py's mesh samples poorly, gives 14% of the conductivity. In grains of 100 nm, whose walls scatter every phonon, it is 1.94 W/(m K), or 66% as much.", "At 600 K its phonons are strongly damped. Heat then also shifts their frequencies, which is left out, and can change the value by a third or more.", "A separate calculation of its harmonic spectrum, by frozen waves, found no imaginary mode at its own wavevectors."]}, "run_times": {"this_property": ["Drawing of randomly displaced supercells: 1 s on 4 vCPUs (Intel Xeon).", "r²SCAN single point, 144 runs: from 12 s (24 atoms, 32 k-points) to 2.5 min (40 atoms, 72 k-points) on 16 vCPUs, summing to 81 min.", "phono3py and FourPhonon, phonon Boltzmann transport with three-phonon scattering and randomly sampled four-phonon processes, after a fit of force constants to given forces (8 atoms, 1,210 three-phonon q-points): 2.8 min on 16 vCPUs (Intel Xeon).", "Together these used 22 vCPU-hours."]}}